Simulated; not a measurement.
{"formula": "Ti2Nb3Sn2", "space_group": "C2/m", "property": "Mössbauer parameters", "of": {"nucleus": "119Sn"}, "method": {"name": "r²SCAN", "program": "dft", "known_error": "In our tests its isomer shifts missed 27 measured ones by 0.12 mm/s on average, and its splittings were typically a quarter off, and too large for tin(II)."}, "notes": ["The parameters are for atoms at rest. Velocities are for the γ ray of 23.87 keV. The splitting has the sign of eQVzz, for the excited level's tabulated quadrupole moment Q of −132 mb (Stone, IAEA, INDC(NDS)-0833, 2021).", "The isomer shift is against CaSnO₃ or SnO₂, from the density at the nucleus by a straight line that is fitted to the measured shifts of 27 sites. How well it ranks similar crystals hasn't been tested.", "Spin–orbit coupling is left out, which can move the gradients at and beside Sn. In our tests it moved some heavy elements' by next to nothing, and Bi's in Bi₂Se₃ by over half."], "values": {"sites": {"Sn": {"isomer_shift_mm_per_s": 1.58, "quadrupole_splitting_mm_per_s": 0.45, "Vzz_1e21_V_per_m2": -5.28, "asymmetry": 0.43, "Vzz_axis": "at 44° to its shortest bond (to Nb)"}}}, "structure": {"cell": {"a": 10.036, "b": 3.566, "c": 7.324, "beta": 95.54}, "sites": [["Ti", "4i", 0.1441, 0, 0.4222], ["Nb", "2a", 0, 0, 0], ["Nb", "4i", 0.3004, 0, 0.8653], ["Sn", "4i", 0.4169, 0, 0.2817]], "relaxed_in": "r²SCAN", "starting_structure": "a calculated one from the Alexandria database"}, "ground_state": {"method": "r²SCAN", "program": "dft", "energy_above_hull_meV_per_atom": 65, "magnetic_order": "none"}, "notes_on_the_results": {"notes": ["By Löwdin's projections, Sn's valence shell holds 1.30 s and 3.08 p electrons, of which the p orbital along the axis of Vzz holds 1.08 electrons, and the two across it 1.00 each on average. These counts move charge from anions to cations, so they compare only between sites with like neighbours, and to about 0.03 electron. In our tests an imbalance of under 0.2 electron followed the gradient poorly. In a few test crystals an s electron was worth about +3.6 mm/s of shift, and a p electron −0.4."]}, "run_times": {"this_property": ["r²SCAN single point with electric field gradients, 2 runs (7 atoms): 18 s (1,620 k-points) and 31 s (3,072 k-points) on 16 vCPUs (AMD EPYC).", "r²SCAN single point (7 atoms, 750 k-points): 11 s on 16 vCPUs (AMD EPYC).", "Together these used 16 vCPU-minutes."]}}